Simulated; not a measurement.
{"formula": "WCr4Ru", "space_group": "F-43m", "property": "electric field gradients and quadrupole couplings", "method": {"name": "r²SCAN", "program": "dft", "known_error": "In our tests on 74 crystals, 83 quadrupole couplings of various elements lay typically 10% from the measured ones, and within 25% four times in five, though small ones can be far off."}, "notes": ["The gradients are for atoms at rest. Vzz is the tensor's principal value of largest size. A coupling is the size of eQVzz/h, for the isotope's tabulated quadrupole moment Q (Stone, IAEA, INDC(NDS)-0833, 2021).", "Spin–orbit coupling is left out, which can move the gradients at and beside W. In our tests it moved some heavy elements' by next to nothing, and Bi's in Bi₂Se₃ by over half.", "The remaining notes are on the crystal's structure and ground state.", "r²SCAN puts the magnetic metals Cr, Fe and Co too low in energy beside many of their compounds, so one that has been made can seem unstable, most of all where that element is among its competing phases."], "structure": {"cell": {"a": 6.695}, "sites": [["W", "4a", 0, 0, 0], ["Cr", "16e", 0.6267, 0.6267, 0.6267], ["Ru", "4c", 0.25, 0.25, 0.25]], "relaxed_in": "r²SCAN", "starting_structure": "a calculated one from the Alexandria database"}, "values": {"sites": {"W": {"Vzz_1e21_V_per_m2": 0.0}, "Cr": {"Vzz_1e21_V_per_m2": -1.35, "asymmetry": 0.0, "Vzz_axis": "along ⟨111⟩", "isotope": "53Cr", "quadrupole_coupling_size_MHz": 4.89, "highest_NQR_line_MHz": 2.45}, "Ru": {"Vzz_1e21_V_per_m2": 0.0}}}, "ground_state": {"method": "r²SCAN", "program": "dft", "energy_above_hull_meV_per_atom": 287, "magnetic_order": "none"}, "notes_on_the_results": {"notes": ["Among the atoms of Cr, Vzz lies along 4 different directions.", "By Löwdin's projections, Cr's d orbitals hold 5.22 electrons, and dxy + dx²−y² − (dxz + dyz)/2 − dz² is −0.13, with z along the axis of Vzz. These counts move charge from anions to cations, so they compare only between sites with like neighbours, and to about 0.03 electron. A positive imbalance makes Vzz more positive, but uneven p orbitals, which aren't counted, often outweigh it."]}, "run_times": {"this_property": ["r²SCAN single point with electric field gradients, 2 runs (6 atoms): 22 s (17×17×17 k-mesh) and 24 s (14×14×14 k-mesh) on 4 vCPUs (Intel Xeon).", "r²SCAN single point (6 atoms, 11×11×11 k-mesh): 14 s on 4 vCPUs (Intel Xeon).", "Together these used 4.0 vCPU-minutes."]}}